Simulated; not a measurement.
{"formula": "PtF4", "space_group": "Fdd2", "property": "point defect", "of": {"defect": "interstitial F"}, "method": {"name": "DD-RSH-CAM supercell at one k-point, with the atoms held where r²SCAN left them after a search in PBEsol, and corrected for its size", "program": "VASP 6.6.1, with our DFT code for the band gap and the permittivities, and pydefect 0.10.1 for the correction", "known_error": "This sort of defect wasn't checked systematically, but donors' levels deeper than 0.1 eV were 0.4 eV from measured ones on average, and anion vacancies' 0.2 eV."}, "notes": ["Charges from +1 to −1 were calculated, in a supercell of 60 atoms whose images lie 9.6 Å apart. There, at one mean-value k-point, away from Γ, VASP relaxed eleven defect structures with PBEsol, and then, with r²SCAN, the best at each charge that the defect held. A relaxation stops, often at its first step in the second functional, once it is predicted to gain under 4 meV more in the first or 8 meV in the second, and that gain is counted. One that runs out of steps may have up to 50 meV left. The size correction (after Kumagai and Oba) uses a static permittivity of 3.4 to 5.0 by axis.", "Each charge's spin was chosen at a k-point that splits degenerate levels, and in PBEsol unless another came close there, so a higher one may be the true one. Only its likeliest places were calculated, so a lower one may have been missed. Only the nearest neighbours are listed, so longer bonds may be left out.", "The remaining notes are on the crystal's structure and ground state.", "In our tests on compounds of Rh, Ir, Pd, Pt or Au with oxygen or a halogen, the gap in r²SCAN was typically 30 to 50% narrower than HSE06's, which may itself be too wide.", "With spin–orbit coupling a gap in r²SCAN is usually too narrow, so it needn't be nearer the real one than the gap without."], "caution": "Some of these results are doubtful; see the notes after them.", "values": {"host_band_gap_eV": 6.03, "stable_charges": [0, -1], "transition_levels": [{"charges": "0/-1", "above_valence_band_eV": 3.37, "below_conduction_band_eV": 2.65}]}, "structure": {"cell": {"a": 9.289, "b": 9.564, "c": 5.739}, "sites": [["Pt", "8a", 0, 0, 0], ["F", "16b", 0.1181, 0.0858, 0.7768], ["F", "16b", 0.1199, 0.0878, 0.2601]], "relaxed_in": "r²SCAN", "starting_structure": "a measured one from the Crystallography Open Database"}, "ground_state": {"method": "r²SCAN", "program": "our DFT code", "energy_above_hull_meV_per_atom": 0, "magnetic_order": "none"}, "notes_on_the_results": {"notes": ["VASP then ran DD-RSH-CAM on four of the defect's structures and on the perfect cell, with the atoms held. Those are the states that were stable in r²SCAN or might become so, and the hybrid hasn't tested any other charge. The valence-band top is the perfect cell's highest level, moved by r²SCAN's step from its k-point to the true top, and the gap of 6.0 eV is DD-RSH-CAM's by our DFT code. These values leave out spin–orbit coupling, which narrows the ground state's gap by 0.13 eV. DD-RSH-CAM's share of exact exchange falls from 100% at short range to 28% at long range, which is the inverse of the crystal's electronic permittivity, and is half way between at 0.4 Å. Where a band edge is made of d levels whose shell isn't full, DD-RSH-CAM's gap can be far too wide: by 1 to 3 eV in the monoxides from MnO to NiO (Liu et al., 2020, J. Phys.: Condens. Matter 32, 015502). In our tests it is 0.7 eV too wide in TiO₂, whose shell is empty, and in LiCoO₂, whose cobalt has no moment, it is 6.5 eV where HSE06 gives 4.2.", "As the Fermi level rises through the gap, the defect's charge goes from 0 to −1. (0/−1) lies 3.37 eV above the valence-band top and 2.65 eV below the conduction-band bottom. No positive state was found to be stable in the gap.", "Counting from the valence-band top, the study from r²SCAN's energies, in HSE06's gap of 3.4 eV, has (+1/0) at 0.65 eV; (0/−1) at 2.02 eV. That puts (+1/0) 2.78 eV and (0/−1) 1.41 eV below HSE06's conduction-band bottom.", "At a charge of −1, it has 1 Pt at 1.92 Å and 1 F at 2.27 Å, and 2 F atoms have moved 0.8 to 1.0 Å off their sites. At a charge of 0, with one unpaired electron and 92% of the atoms' spin on two F, it has 1 Pt at 1.89 Å and 1 F at 2.03 Å, and 2 F atoms have moved 0.8 to 0.9 Å off their sites.", "At a charge of 0, DD-RSH-CAM leaves a force of 2.1 eV/Å, net of any in the perfect cell, on an atom, so that state might gain up to some tenths of an eV by relaxing.", "At a charge of −1 at least one starting structure didn't settle, or rearranged the whole cell, and is left out."]}, "run_times": {"this_property": ["Our DFT code, r²SCAN DFPT permittivity and Born charges with their ground state (10 atoms, 5×5×5 k-mesh, further k-points of its own for the field's response): 13 s on 16 vCPUs (AMD EPYC).", "Our DFT code, RPA@r²SCAN dielectric matrix at one q-point with its ground state (10 atoms, 4 k-points, 1,144 empty bands, 150 eV screening cutoff): 32 s on 16 vCPUs (AMD EPYC).", "Our DFT code, DD-RSH-CAM single point (10 atoms, 105 k-points): 53 s on 16 vCPUs (AMD EPYC).", "Our DFT code, DD-RSH-CAM's screened stand-in single point with band energies (10 atoms, 105 k-points, bands at 3 k-points): 77 s on 16 vCPUs (AMD EPYC).", "Our DFT code, r²SCAN single point (10 atoms, 72 k-points): 7 s on 4 vCPUs (AMD EPYC).", "Our DFT code, HSE06 single point with band energies (10 atoms, 105 k-points, bands at 3 k-points): 53 s on 16 vCPUs (AMD EPYC).", "Our DFT code, r²SCAN single point with band energies (10 atoms, 189 k-points, bands at 4 k-points): 26 s on 4 vCPUs (Intel Xeon).", "Our DFT code, r²SCAN DFPT Γ-point phonons, permittivity and Born charges with their ground state (10 atoms, 5×5×5 k-mesh, further k-points of its own for the field's response): 24 s on 16 vCPUs (AMD EPYC).", "pydefect, finite-size charge corrections, 20 runs: 2 to 6 s each on 4 vCPUs (AMD EPYC), summing to 64 s.", "Its runs, timed or not, include those on the perfect crystal, and the semilocal search for the defect's structures."]}}